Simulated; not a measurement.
{"title": "A matched pair for the selective deposition of Mo: Mo(MeCp)(CO)₂(NO), with AcOH as the inhibitor, on Mo(110) and on Si₃N₄", "precursor": "Mo(MeCp)(CO)₂(NO) [dicarbonyl(methylcyclopentadienyl)(nitrosyl)molybdenum]", "inhibitor": "AcOH [acetic acid]", "co-reactant": "H₂ [hydrogen]", "series": ["Selective deposition: each precursor, after AcOH [acetic acid], on two surfaces. The first is bare Mo(110), and the second is amorphous Si₃N₄ with 4.3 NH₂ and 4.3 NH per nm²", "Selective deposition: Mo(MeCp)(CO)₂(NO) [dicarbonyl(methylcyclopentadienyl)(nitrosyl)molybdenum], after each inhibitor, on two surfaces. The first is bare Mo(110), and the second is amorphous Si₃N₄ with 4.3 NH₂ and 4.3 NH per nm²"], "method": "Plane-wave PAW DFT, on periodic slabs. Learned potentials quenched any glass and proposed the poses and paths, and r²SCAN+rVV10 refined the lowest, so it gives the structures, bond lengths and charges. The other functionals' energies are single points on those structures, with hybrids only where the slab has a gap. A lower pose or path may exist, and only a few sorts of first reaction were searched. On a layer those were up to three sorts at what is left of the surface, and one attack on the inhibitor.", "known_errors": "Such calculations failed our test of whether they predict a measured selectivity. A kinetic rule, which we fixed beforehand, turned their energies into a call of growth on one surface, on the other, or with no selectivity. It was right for 22 of 50 published cases (44%), where always saying “no selectivity” is right for 25. Of the 25 selective cases it got 6 and had 3 backwards, and it called 9 of the other 25 selective. Where all the functionals agreed it was right for 19 of 38. On 24 further cases it got 11, as does that same guess. This tests the slabs, the energies and that rule together, and says nothing of any one energy's accuracy. The simpler comparisons of rates that are given here weren't tested themselves, and neither they nor the methods' agreement should be read as a forecast of whether or where a film grows. Each surface is one small, ideal patch, which is taken to stay as it is. A rate is that of the most reactive site that was found, however scarce, so a face with few such sites can seem as reactive as one with many. Steps, grain boundaries, dirt, later reactions, the precursor's decomposition in the gas and the growth of nuclei are left out, so a ratio of first steps' rates isn't a film's selectivity. This method's transition states missed our check against measurements: r²SCAN+rVV10 put 18 of 19, mostly of small molecules on silicon and metals, lower against the gas than experiments do, and was off by 0.38 eV on average (76% of their mean size, or 3.7 decades in a rate at 250 °C), and rev-vdW-DF2 by 0.30 eV (59%). A second check judged r²SCAN+rVV10's mean errors by pass marks that we fixed beforehand. Its measurements are mostly of small molecules, and its desorptions mostly of weakly bound ones, near 200 K. The 55 free-energy barriers to desorption from metals were 22% off, mostly too high, which passes, but is no better than guessing one value for all (rev-vdW-DF2 was 30% off, mostly too low, and misses). Without Au and Ag r²SCAN+rVV10's error is 32%, which would miss. The 31 on bare oxides and graphite were 18% off, which passes (rev-vdW-DF2 was 29% off, and misses). The 20 prefactors of desorption were 1.5 decades off, mostly too high, which only just passes, but is no better than guessing one value for all. The 16 free-energy barriers to a first reaction on metals were 26% off, mostly too low, which misses (rev-vdW-DF2 was 26% off, mostly too low, and misses). The 14 free-energy barriers to a layer's decomposition on metals were 51% off, mostly too high, which misses, and is no better than guessing one value for all (rev-vdW-DF2 was 50% off, and misses). The worst was four times too high, in a perfect layer that left its fragments no free site, and 3 more layers gave no value. The 10 chances that a precursor reacts at a collision were 4.2 decades off, too high in 8, which misses, and is no better than guessing one value for all (rev-vdW-DF2 was 4.0 decades off, too high in 8, and misses). About half of those references are our estimates from the dose that saturates a face, whereas the calculation is for its best site. The 12 chances that H₂ or CH₄ reacts at a collision with a metal were 1.6 decades off, too high in 12, which passes (rev-vdW-DF2 was 1.0 decades off, too high in 10, and passes). The 43 full layers' densities were 27% off, which misses. On metals the outcome was right for 42 of 43 molecules that react on heating, and 18 of 27 that leave whole, which misses. Another 5 of its slowest cases hadn't ended. No rate was checked for a precursor of Mo, Ru or Hf, on a native oxide, or for any precursor on a layer. The Si₃N₄ slab isn't in its lowest form. The values here count from the slab as it was prepared, unless they say otherwise.", "definitions": "Energies are electronic ones, in eV, with no zero-point term. A binding energy, a top and a reaction energy count from the surface and the molecule apart, and are negative where they lie lower. A reaction's top is its highest saddle, or what stands in for one, and its products may lie higher still. Its barrier is that top above the whole molecule's bound state, as it's given. No barrier was searched between that state and the gas or a path's start, so the desorption barrier is taken as the binding's size. A reaction's values are those of the site where its path was followed, and its product may lie lower at another. A table of the fastest reaction's rates takes each method's own fastest at each temperature. But on a layer each reaction's way in from the gas was followed too, and gives the top where it's the harder step. A layer's loss counts from the intact layer, with any co-reactant apart. It's that of one of the better-held molecules, so a weaker one may go sooner, and the last ones later. A method that has no value for it is given r²SCAN+rVV10's in the fates. Those and the uptakes are a freshly dosed layer's, before any co-reactant. A star marks what is bound to the surface, and ·H a molecule or ligand that has taken up a hydrogen.", "rates": {"about": "Rates are by transition-state theory, from each named method's energies on r²SCAN+rVV10's structures, with a value for each temperature. The spread is the range of the methods' logarithms. rev-vdW-DF2 and optB88-vdW are close kin, so their agreement shows little. Gases are ideal, with their translation, rigid rotation, symmetry number and spin. Calculated vibrations are r²SCAN+rVV10's harmonic ones, of the whole molecule and of the surface's light atoms that it engages. A small imaginary one counts as real, and any under 50 cm⁻¹ is raised to that. Estimated vibrations come from a rule of ours, which turns a gas's rigid motions into soft vibrations and is fitted to calculated ones, so their prefactors are only typical ones. On 919 calculated states, most of them outside that fit, it misses the free energy's thermal part by 12% on average (about 13-fold in a rate at 280 °C), and by far more with bulky ligands, so it's shifted to match a like calculated state where there is one. For a bulky precursor that is bonded or reacting on an insulator's layer, that shift instead comes from fits of ours to how tightly its structure is held, made on about 4,000 calculated states. With each face left out in turn, they miss those states' thermal part by 5% on average (about threefold in a rate at 250 °C). They're less sure in the most crowded states, and at a top that is no saddle. On a conductor's layer the same fits are used, and are less sure, since they were made on insulators. They're corrected there by half of their mean miss on the clean face, for that precursor or else for others. Every site is taken to cover 0.2 nm², to match the calculated one, to ignore its neighbours and to trap each molecule that strikes it while it's empty. Desorption follows from that by detailed balance. “At once” marks a constant over kT/h, about 10¹³ s⁻¹, where this theory fails and no spread is given. A reaction's rate is how fast an unreacted site is converted for good, if that were its only reaction. A product can fall back until its by-product leaves, or until a further step uses it up, which is assumed to take a second. Only the time that a site spends unreacted is counted, so a rate can exceed that step's. A reaction with no barrier, whose product lies below the bound molecule, is taken straight from the gas, with no wait as that molecule, so its rate is an upper limit. A layer's group that leaves as a molecule counts as lost only once it's in the gas. An H atom that splits off an arriving molecule on a metal is assumed not to return. The rate includes the wait for a molecule, so it can't exceed the collisions, and methods that all reach that limit may still differ on the barrier. Tunnelling, other conformers and a weakly bound molecule's free gliding are left out, so the spread isn't the whole error. These are single steps on an ideal face, and not rates of growth.", "celsius": [150, 250, 350], "pressures_Pa": {"precursor": 10, "inhibitor": 100, "co-reactant": 100}}, "surfaces": {"Mo(110)": {"is": "bare Mo(110)", "work_function_eV": {"r²SCAN+rVV10": 4.74}}, "Si₃N₄": {"is": "amorphous Si₃N₄ with 4.3 NH₂ and 4.3 NH per nm²", "note": "This is one patch of 1.2 nm² of one glass, whose sites differ from each other and from other patches'. Its top has tetrahedra that share an edge, which may be unusually reactive.", "slab's_band_edges_from_the_vacuum_eV": {"r²SCAN+rVV10": {"highest_filled": -4.53, "lowest_empty": -0.76}, "HSE06-D3(BJ)": {"highest_filled": -5.15, "lowest_empty": -0.75}}}}, "precursor_on_the_clean_surfaces": {"Mo(110)": {"cell": "1.12 nm², 64 atoms before the gas, 3×3 k-points and 540 eV", "doubts": ["Some of these results are doubtful; see the notes after them."], "whole_molecule": {"held_by": "3 bonds between its N and the face's Mo, 3 bonds between its Mo and the face's Mo, 6 bonds between its C and the face's Mo and 5 bonds between its O and the face's Mo", "shortest_distances_Å": {"its N to the face's Mo": 2.09, "its Mo to the face's Mo": 2.8, "its C to the face's Mo": 2.18}, "its_most_stretched_bond": "N–O, by 24%", "bader_charge_of_the_bound_molecule_e": -2.99, "binding_energy_eV": {"r²SCAN+rVV10": -6.82, "rev-vdW-DF2": -6.15, "optB88-vdW": -5.97, "spread": "0.85 eV (12%)"}, "vibrations": "calculated", "desorption": {"log10_prefactor_per_second_at_250_C": 21.5, "log10_rate_constant_per_second": {"r²SCAN+rVV10": [-60.1, -44.5, -33.9], "rev-vdW-DF2": [-52.1, -38.0, -28.5], "optB88-vdW": [-50.0, -36.3, -27.0], "spread": [10.1, 8.2, 6.9]}}}, "fastest_reaction_by_r²SCAN+rVV10_at_250_C": {"equation": "Mo(MeCp)(CO)₂(NO) → O* + C₈H₇MoNO₂*", "doubts": ["Some of these results are doubtful; see the notes after them."], "sort": "scission of its N–O bond", "lengths_at_its_top_Å": {"N–O, parting": 1.6}, "bader_charge_of_the_gas's_atoms_at_its_end_e": -3.93, "reaction_energy_eV": {"r²SCAN+rVV10": -10.72, "rev-vdW-DF2": -9.84, "optB88-vdW": -9.71, "spread": "1.01 eV (9%)"}, "vibrations": "calculated", "log10_prefactor_per_second_at_250_C": 13.2, "notes_on_the_results": {"doubts": ["Its reaction energy is that of a lower form of the product, to which no way was calculated."]}}, "other_reactions": [{"equation": "Mo(MeCp)(CO)₂(NO) → Mo(MeCp)(CO)₂* + NO*", "doubts": ["Some of these results are doubtful; see the notes after them."], "r²SCAN+rVV10": {"reaction_energy_eV": -6.86}, "notes_on_the_results": {"doubts": ["Its reaction energy is that of a lower form of the product, to which no way was calculated."]}}], "notes_on_the_results": {"doubts": ["The bound molecule has a bond far longer than in the gas (N–O, by 24%), so it's only loosely called whole."]}}, "Si₃N₄": {"doubts": ["Some of these results are doubtful; see the notes after them."], "whole_molecule": {"held_by": "no bond or hydrogen bond, going by distances", "shortest_distances_Å": {"its Mo to the face's H": 3.07}, "bader_charge_of_the_bound_molecule_e": -0.04, "binding_energy_eV": {"r²SCAN+rVV10": -0.87, "rev-vdW-DF2": -0.76, "optB88-vdW": -1.0, "HSE06-D3(BJ)": -1.0, "ωB97M-V": -0.97, "spread": "0.24 eV (28%)"}, "vibrations": "calculated", "desorption": {"log10_prefactor_per_second_at_250_C": 18.1, "log10_rate_constant_per_second": {"r²SCAN+rVV10": [9.0, 10.7, 11.9], "rev-vdW-DF2": [10.3, 11.8, 12.8], "optB88-vdW": [7.5, 9.5, 10.9], "HSE06-D3(BJ)": [7.4, 9.4, 10.8], "ωB97M-V": [7.8, 9.8, 11.1], "spread": [2.9, 2.4, 2.0]}}}, "fastest_reaction_by_r²SCAN+rVV10_at_250_C": {"equation": "Mo(MeCp)(CO)₂(NO) → Mo(MeCp)(CO)(NO)* + CO", "sort": "loss of its CO to the gas", "lengths_at_its_top_Å": {"Mo–C, parting": 2.54, "Mo–N, forming": 2.22}, "reaction_energy_with_the_by_product_in_the_gas_eV": {"r²SCAN+rVV10": 0.24, "rev-vdW-DF2": 0.35, "optB88-vdW": 0.14, "HSE06-D3(BJ)": -0.01, "ωB97M-V": -0.22, "spread": "0.57 eV (237%)"}, "desorption_barrier_of_the_by_product_eV": {"r²SCAN+rVV10": 0.2, "rev-vdW-DF2": 0.17, "optB88-vdW": 0.24, "HSE06-D3(BJ)": 0.2, "ωB97M-V": 0.2, "spread": "0.07 eV (35%)"}, "vibrations": "calculated", "log10_prefactor_per_second_at_250_C": 12.5}, "other_reactions": [{"equation": "N–H* + Mo(MeCp)(CO)₂(NO) → N–Mo(CO)₂(NO)* + MeCpH", "r²SCAN+rVV10": {"reaction_energy_with_the_by_product_in_the_gas_eV": 0.72, "the_same_with_the_product_settled_to_a_lower_form_which_the_rates_do_not_use_eV": 0.35}}], "notes_on_the_results": {"doubts": ["D3's coefficients for Mo switch near these structures, by a step of about 0.09 eV for each such atom, so HSE06-D3(BJ)'s values are less sure."]}}}, "inhibitor_on_the_clean_surfaces": {"Mo(110)": {"cell": "1.12 nm², 64 atoms before the gas, 3×3 k-points and 540 eV", "doubts": ["Some of these results are doubtful; see the notes after them."], "whole_molecule": {"held_by": "1 bond between its C and the face's Mo and 4 bonds between its O and the face's Mo", "shortest_distances_Å": {"its C to the face's Mo": 2.16, "its O to the face's Mo": 2.13}, "its_most_stretched_bond": "C–O, by 20%", "bader_charge_of_the_bound_molecule_e": -1.01, "binding_energy_eV": {"r²SCAN+rVV10": -1.94, "rev-vdW-DF2": -1.69, "optB88-vdW": -1.72, "spread": "0.25 eV (13%)"}, "vibrations": "calculated", "desorption": {"log10_prefactor_per_second_at_250_C": 18.7, "log10_rate_constant_per_second": {"r²SCAN+rVV10": [-4.0, 0.3, 3.3], "rev-vdW-DF2": [-1.0, 2.8, 5.3], "optB88-vdW": [-1.4, 2.5, 5.1], "spread": [3.0, 2.5, 2.0]}}}, "fastest_reaction_by_r²SCAN+rVV10_at_250_C": {"equation": "AcOH → C₂H₃O* + O* + H*, in which further bonds part too", "sort": "scission of its O–H bond", "lengths_at_its_top_Å": {"O–H, parting": 1.26}, "bader_charge_of_the_gas's_atoms_at_its_end_e": -2.68, "vibrations": "calculated", "log10_prefactor_per_second_at_250_C": 13.1, "notes_on_the_results": {"doubts": ["Bonds other than its own changed too, and the energies include that."]}}, "other_reactions": [{"equation": "AcOH → C₂H₃O₂* + H*, by C–H scission", "doubts": ["Some of these results are doubtful; see the notes after them."], "notes_on_the_results": {"doubts": ["Its reaction energy is that of a lower form of the product, to which no way was calculated."]}}], "notes_on_the_results": {"doubts": ["The bound molecule has a bond far longer than in the gas (C–O, by 20%), so it's only loosely called whole."]}}, "Si₃N₄": {"whole_molecule": {"held_by": "1 hydrogen bond between its H and the face's N and 2 hydrogen bonds between its O and the face's H", "shortest_distances_Å": {"its H to the face's N": 1.56, "its O to the face's H": 1.89}, "its_most_stretched_bond": "O–H, by 8%", "bader_charge_of_the_bound_molecule_e": -0.1, "binding_energy_eV": {"r²SCAN+rVV10": -1.02, "rev-vdW-DF2": -0.93, "optB88-vdW": -1.04, "HSE06-D3(BJ)": -1.05, "ωB97M-V": -0.95, "spread": "0.12 eV (12%)"}, "vibrations": "calculated", "desorption": {"log10_prefactor_per_second_at_250_C": 18.2, "log10_rate_constant_per_second": {"r²SCAN+rVV10": [6.9, 9.0, 10.5], "rev-vdW-DF2": [7.9, 9.9, 11.2], "optB88-vdW": [6.6, 8.9, 10.3], "HSE06-D3(BJ)": [6.5, 8.8, 10.3], "ωB97M-V": [7.8, 9.8, 11.1], "spread": [1.4, 1.1, 0.9]}}}, "fastest_reaction_by_r²SCAN+rVV10_at_250_C": {"equation": "NH₂* + AcOH → OAc* + NH₃", "doubts": ["Some of these results are doubtful; see the notes after them."], "sort": "condensation of its O–H with the face's N–H group", "lengths_at_its_top_Å": {"O–H, parting": 1.55, "H–N, forming": 1.07, "Si–O, forming": 2.17}, "reaction_energy_with_the_by_product_in_the_gas_eV": {"r²SCAN+rVV10": -0.68, "rev-vdW-DF2": -0.58, "optB88-vdW": -0.68, "HSE06-D3(BJ)": -0.63, "ωB97M-V": -0.69, "spread": "0.11 eV (16%)"}, "desorption_barrier_of_the_by_product_eV": {"r²SCAN+rVV10": 0.33, "rev-vdW-DF2": 0.28, "optB88-vdW": 0.34, "HSE06-D3(BJ)": 0.29, "ωB97M-V": 0.34, "spread": "0.06 eV (18%)"}, "vibrations": "calculated and estimated", "log10_prefactor_per_second_at_250_C": 13.3, "notes_on_the_results": {"doubts": ["Its top has no imaginary vibration among the atoms that were moved, so it's very flat, or needs more of the face to move."]}}, "other_reactions": [{"equation": "AcOH → OAc* + H*, by O–H scission, opening one of the face's Si–N bonds", "notes_on_the_results": {"doubts": ["At 250 °C its product mostly falls back."]}}]}}, "inhibitor_layers": {"Mo(110)": {"form": "a layer of C₂H₃O and O from AcOH, held by C–Mo and O–Mo bonds (AcOH → C₂H₃O* + O* + ½ H₂)", "doubts": ["Some of these results are doubtful; see the notes after them."], "molecules_in_the_cell": 6, "molecules_per_nm2": 3.9, "height_Å": 3.7, "bonds_to_the_face_of_its_largest_fragment": {"C–Mo": {"for_each_molecule": 2.8, "mean_Å": 2.27}, "O–Mo": {"for_each_molecule": 2.7, "mean_Å": 2.21}}, "share_of_the_face_hidden_from_above": 0.85, "widest_opening_from_above_Å": 1.7, "widest_opening_with_one_missing_Å": 2.7, "energy_of_adding_the_first_eV": {"r²SCAN+rVV10": -3.98, "rev-vdW-DF2": -3.7, "optB88-vdW": -3.73, "spread": "0.28 eV (7%)"}, "loss_by_heat": {"equation": "C₂H₃O* → CH₃* + CO*", "doubts": ["An acid's layer on a metal may also decompose by C–O or C–H scission, which wasn't searched, and so may go far sooner than this.", "Some of these results are doubtful; see the notes after them."], "vibrations": "calculated and estimated", "notes_on_the_results": {"doubts": ["By r²SCAN+rVV10 at 250 °C its product mostly falls back, so its rate of crossing is an upper limit on its decomposing by this path.", "In C₂H₃O* → CH₃* + CO* nothing was followed to the gas. Its products lie where the path ended, which may be far above their lowest places. So the molecule may decompose nearly as fast as it crosses that top."]}}, "loss_by_H₂": {"equation": "C₂H₃O* + H₂ → C₂H₄O + H*", "doubts": ["Some of these results are doubtful; see the notes after them."], "note": "In r²SCAN+rVV10 its top is crossed far faster than this, and the rate is set by the escape of what leaves.", "vibrations": "calculated", "notes_on_the_results": {"doubts": ["The layer is crowded, in that its weakest molecule gains 1.1 eV less than a lone one in r²SCAN+rVV10. Any one molecule's loss can relieve that, so a fast loss may only thin the layer."]}}, "notes_on_the_results": {"doubts": ["A lone molecule's first product reacted further as DFT relaxed it, and the layer is of what it became. In a crowded layer that might not happen."]}}, "Si₃N₄": {"form": "a layer of C₂H₃O₂ from AcOH, held by O–Si bonds, in place of some of the face's NH₂ (AcOH + NH₂* → C₂H₃O₂* + NH₃)", "molecules_in_the_cell": 5, "molecules_per_nm2": 4.3, "height_Å": 2.9, "bonds_to_the_face": {"O–Si": {"for_each_molecule": 1.0, "mean_Å": 1.67}}, "hydrogen_bonds": {"the face's N–H to its O": {"for_each_molecule": 0.6, "mean_Å": 2.16}}, "share_of_the_face_hidden_from_above": 0.73, "widest_opening_from_above_Å": 3.4, "widest_opening_with_one_missing_Å": 3.4, "face's_protons_left_in_the_cell": {"N–H": 5}, "energy_of_adding_the_first_eV": {"r²SCAN+rVV10": -0.74, "rev-vdW-DF2": -0.68, "optB88-vdW": -0.79, "HSE06-D3(BJ)": -0.7, "ωB97M-V": -0.77, "spread": "0.11 eV (15%)"}, "loss_by_heat": {"equation": "C₂H₃O₂* + H* → AcOH", "doubts": ["Some of these results are doubtful; see the notes after them."], "note": "In r²SCAN+rVV10 its top is crossed far faster than this, and the rate is set by the escape of what leaves.", "reaction_energy_with_the_by_product_adsorbed_eV": {"r²SCAN+rVV10": 1.95, "rev-vdW-DF2": 1.85, "optB88-vdW": 1.94, "HSE06-D3(BJ)": 1.97, "ωB97M-V": 2.05, "spread": "0.20 eV (10%)"}, "reaction_energy_with_the_by_product_in_the_gas_eV": {"r²SCAN+rVV10": 4.13, "rev-vdW-DF2": 3.84, "optB88-vdW": 4.05, "HSE06-D3(BJ)": 4.16, "ωB97M-V": 4.24, "spread": "0.40 eV (10%)"}, "vibrations": "calculated", "notes_on_the_results": {"doubts": ["One of its bonds parts where no saddle was located, so its saddle is that of another stage.", "Its saddle is very loose, or another motion's.", "The layer is crowded, in that its weakest molecule gains 0.3 eV less than a lone one in r²SCAN+rVV10. Any one molecule's loss can relieve that, so a fast loss may only thin the layer."]}}, "loss_by_H₂": {"equation": "C₂H₃O₂* + H₂ → AcOH + H*", "doubts": ["Some of these results are doubtful; see the notes after them."], "vibrations": "calculated", "notes_on_the_results": {"doubts": ["The layer is crowded, in that its weakest molecule gains 0.3 eV less than a lone one in r²SCAN+rVV10. Any one molecule's loss can relieve that, so a fast loss may only thin the layer."]}}}}, "precursor_on_a_full_layer": {"Mo(110)": {"note": "These take the layer as given, though r²SCAN+rVV10 doesn't show it to stay at 250 or 350 °C.", "cell": "1.54 nm², with 130 atoms in the slab and its layer, 2×2 k-points and a cutoff of 540 eV", "not_searched": ["No further reaction was searched, since in the learned potential the precursor reacts freely with the face itself."], "whole_molecule": {"held_by": "no bond or hydrogen bond, going by distances", "shortest_distances_Å": {"its H to an inhibitor's O": 2.39}, "height_of_its_Mo_above_the_undisturbed_layer's_highest_heavy_atom_Å": 1.9, "bader_charge_of_the_bound_molecule_e": -0.01, "binding_energy_eV": {"r²SCAN+rVV10": -0.79, "rev-vdW-DF2": -0.63, "optB88-vdW": -0.9, "spread": "0.27 eV (34%)"}, "vibrations": "estimated", "desorption": {"log10_prefactor_per_second_at_250_C": 17.9, "log10_rate_constant_per_second": {"r²SCAN+rVV10": [9.8, 11.4, 12.4], "rev-vdW-DF2": [11.7, 12.9, "at once"], "optB88-vdW": [8.5, 10.3, 11.5], "spread": [3.2, 2.6, null]}}}}, "Si₃N₄": {"doubts": ["Some of these results are doubtful; see the notes after them."], "whole_molecule": {"held_by": "no bond or hydrogen bond, going by distances", "shortest_distances_Å": {"its O to an inhibitor's H": 2.41}, "height_of_its_Mo_above_the_undisturbed_layer's_highest_heavy_atom_Å": 1.5, "bader_charge_of_the_bound_molecule_e": 0.01, "binding_energy_eV": {"r²SCAN+rVV10": -0.88, "rev-vdW-DF2": -0.75, "optB88-vdW": -1.07, "HSE06-D3(BJ)": -0.88, "ωB97M-V": -1.01, "spread": "0.32 eV (36%)"}, "vibrations": "estimated", "desorption": {"log10_prefactor_per_second_at_250_C": 17.9, "log10_rate_constant_per_second": {"r²SCAN+rVV10": [8.7, 10.5, 11.6], "rev-vdW-DF2": [10.3, 11.8, 12.7], "optB88-vdW": [6.4, 8.6, 10.1], "HSE06-D3(BJ)": [8.8, 10.6, 11.7], "ωB97M-V": [7.1, 9.2, 10.6], "spread": [3.9, 3.2, 2.6]}}}, "fastest_reaction_by_r²SCAN+rVV10_at_250_C": {"equation": "[C₂H₃O₂]* + Mo(MeCp)(CO)₂(NO) → [C₂H₃O₂]Mo(MeCp)(CO)(NO)* + CO, where the inhibitor's group is in square brackets", "doubts": ["Some of these results are doubtful; see the notes after them."], "sort": "an attack at a lone pair of the inhibitor's O", "lengths_at_its_top_Å": {"Mo–C, parting": 2.53, "Mo–O, forming": 2.45}, "reaction_energy_with_the_by_product_in_the_gas_eV": {"r²SCAN+rVV10": 0.87, "rev-vdW-DF2": 0.92, "optB88-vdW": 0.66, "HSE06-D3(BJ)": 0.78, "ωB97M-V": 0.46, "spread": "0.46 eV (53%)"}, "desorption_barrier_of_the_by_product_eV": {"r²SCAN+rVV10": 0.1, "rev-vdW-DF2": 0.11, "optB88-vdW": 0.16, "HSE06-D3(BJ)": 0.13, "ωB97M-V": 0.11, "spread": "0.06 eV (60%)"}, "vibrations": "estimated", "log10_prefactor_per_second_at_250_C": 12.3, "notes_on_the_results": {"doubts": ["Its saddle wasn't followed down to the reactants and the products."]}}, "other_reactions": [{"equation": "Mo(MeCp)(CO)₂(NO) → Mo(MeCp)(CO)(NO)* + CO", "doubts": ["Some of these results are doubtful; see the notes after them."], "r²SCAN+rVV10": {"reaction_energy_with_the_by_product_in_the_gas_eV": 1.29}, "notes_on_the_results": {"doubts": ["Its saddle wasn't followed down to the reactants and the products."]}}, {"equation": "N–H* + Mo(MeCp)(CO)₂(NO) → N–Mo(CO)₂(NO)* + MeCpH", "r²SCAN+rVV10": {"reaction_energy_with_the_by_product_in_the_gas_eV": 1.32}}], "notes_on_the_results": {"doubts": ["D3's coefficients for Mo switch near these structures, by a step of about 0.12 eV for each such atom, so HSE06-D3(BJ)'s values are less sure."]}}}, "precursor_on_a_layer_with_one_molecule_missing": {"Mo(110)": {"note": "These take the layer as given, though r²SCAN+rVV10 doesn't show it to stay at 250 or 350 °C.", "cell": "1.54 nm², with 123 atoms in the slab and its layer, 2×2 k-points and a cutoff of 540 eV", "not_searched": ["No further reaction was searched, since in the learned potential the precursor reacts freely with the face itself."], "whole_molecule": {"held_by": "bonding of its N to the face's Mo, bonding of its O to the face's Mo, bonding of its Mo to the face's Mo, bonding of its Mo to an inhibitor's O and bonding of its C to the face's Mo", "shortest_distances_Å": {"its N to the face's Mo": 2.11, "its O to the face's Mo": 2.06}, "height_of_its_Mo_above_the_undisturbed_layer's_highest_heavy_atom_Å": -0.2, "bader_charge_of_the_bound_molecule_e": -1.05, "binding_energy_eV": {"r²SCAN+rVV10": -2.69, "rev-vdW-DF2": -2.19, "optB88-vdW": -2.35, "spread": "0.50 eV (19%)"}, "vibrations": "estimated", "desorption": {"log10_prefactor_per_second_at_250_C": 21.1, "log10_rate_constant_per_second": {"rev-vdW-DF2": [-4.6, 0.4, 3.7], "optB88-vdW": [-6.4, -1.1, 2.4]}}}, "fastest_reaction_by_r²SCAN+rVV10_at_250_C": {"equation": "Mo(MeCp)(CO)₂(NO) → O* + C₈H₇MoNO₂*", "doubts": ["Some of these results are doubtful; see the notes after them."], "sort": "scission of its N–O bond", "lengths_at_its_top_Å": {"N–O, parting": 1.61}, "reaction_energy_eV": {"r²SCAN+rVV10": -6.22, "rev-vdW-DF2": -5.5, "optB88-vdW": -5.59, "spread": "0.72 eV (12%)"}, "vibrations": "estimated", "notes_on_the_results": {"doubts": ["Its saddle wasn't followed down to the reactants and the products."]}}, "other_reactions": [{"equation": "Mo(MeCp)(CO)₂(NO) → its products* (N–O parted)", "doubts": ["Some of these results are doubtful; see the notes after them."], "r²SCAN+rVV10": {"reaction_energy_eV": -5.73}, "notes_on_the_results": {"doubts": ["No barrier was found.", "That nothing hinders its way from the gas is the learned potential's finding alone."]}}]}, "Si₃N₄": {"whole_molecule": {"held_by": "no bond or hydrogen bond, going by distances", "shortest_distances_Å": {"its O to the face's Si": 2.9}, "height_of_its_Mo_above_the_undisturbed_layer's_highest_heavy_atom_Å": 1.0, "bader_charge_of_the_bound_molecule_e": -0.01, "binding_energy_eV": {"r²SCAN+rVV10": -0.86, "rev-vdW-DF2": -0.72, "optB88-vdW": -0.99, "HSE06-D3(BJ)": -0.9, "ωB97M-V": -0.97, "spread": "0.27 eV (31%)"}, "vibrations": "estimated", "desorption": {"log10_prefactor_per_second_at_250_C": 17.9, "log10_rate_constant_per_second": {"r²SCAN+rVV10": [8.9, 10.7, 11.8], "rev-vdW-DF2": [10.6, 12.0, 13.0], "optB88-vdW": [7.4, 9.4, 10.8], "HSE06-D3(BJ)": [8.6, 10.4, 11.6], "ωB97M-V": [7.7, 9.6, 10.9], "spread": [3.2, 2.6, 2.2]}}}, "fastest_reaction_by_r²SCAN+rVV10_at_250_C": {"equation": "[C₂H₃O₂]* + Mo(MeCp)(CO)₂(NO) → [C₂H₃O₂]Mo(MeCp)(CO)(NO)* + CO, where the inhibitor's group is in square brackets", "sort": "an attack at a lone pair of the inhibitor's O", "lengths_at_its_top_Å": {"Mo–C, parting": 2.44, "Mo–O, forming": 2.44}, "reaction_energy_with_the_by_product_in_the_gas_eV": {"r²SCAN+rVV10": 0.77, "rev-vdW-DF2": 0.87, "optB88-vdW": 0.61, "HSE06-D3(BJ)": 0.72, "ωB97M-V": 0.35, "spread": "0.52 eV (68%)"}, "desorption_barrier_of_the_by_product_eV": {"r²SCAN+rVV10": 0.3, "rev-vdW-DF2": 0.27, "optB88-vdW": 0.37, "HSE06-D3(BJ)": 0.29, "ωB97M-V": 0.29, "spread": "0.10 eV (33%)"}, "vibrations": "calculated and estimated", "log10_prefactor_per_second_at_250_C": 13.0}, "other_reactions": [{"equation": "Mo(MeCp)(CO)₂(NO) → Mo(MeCp)(CO)(NO)* + CO", "r²SCAN+rVV10": {"reaction_energy_with_the_by_product_in_the_gas_eV": 0.68}}, {"equation": "N–H* + Mo(MeCp)(CO)₂(NO) → N–Mo(CO)₂(NO)* + MeCpH", "r²SCAN+rVV10": {"reaction_energy_with_the_by_product_in_the_gas_eV": 1.0}}]}}}